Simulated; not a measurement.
{"formula": "Ti2Ni9Sn", "space_group": "P4/mmm", "property": "Mössbauer parameters", "of": {"nucleus": "119Sn"}, "method": {"name": "r²SCAN", "program": "dft", "known_error": "In our tests its isomer shifts missed 27 measured ones by 0.12 mm/s on average, and its splittings were typically a quarter off, and too large for tin(II)."}, "notes": ["The parameters are for atoms at rest. Velocities are for the γ ray of 23.87 keV. The splitting has the sign of eQVzz, for the excited level's tabulated quadrupole moment Q of −132 mb (Stone, IAEA, INDC(NDS)-0833, 2021).", "The isomer shift is against CaSnO₃ or SnO₂, from the density at the nucleus by a straight line that is fitted to the measured shifts of 27 sites. How well it ranks similar crystals hasn't been tested.", "Spin–orbit coupling is left out, which can move the gradients at and beside Sn. In our tests it moved some heavy elements' by next to nothing, and Bi's in Bi₂Se₃ by over half."], "structure": {"cell": {"a": 3.614, "c": 10.812}, "sites": [["Ti", "2g", 0, 0, 0.3368], ["Ni", "1c", 0.5, 0.5, 0], ["Ni", "2e", 0, 0.5, 0.5], ["Ni", "2h", 0.5, 0.5, 0.3366], ["Ni", "4i", 0, 0.5, 0.1759], ["Sn", "1a", 0, 0, 0]], "relaxed_in": "r²SCAN", "starting_structure": "a calculated one from the Alexandria database"}, "values": {"sites": {"Sn": {"isomer_shift_mm_per_s": 1.39, "quadrupole_splitting_mm_per_s": -0.15, "Vzz_1e21_V_per_m2": 1.85, "asymmetry": 0, "Vzz_axis": "along c"}}}, "ground_state": {"method": "r²SCAN", "program": "dft", "energy_above_hull_meV_per_atom": 4, "magnetic_order": "none"}, "notes_on_the_results": {"notes": ["By Löwdin's projections, Sn's valence shell holds 1.47 s and 3.10 p electrons, of which the p orbital along the axis of Vzz holds 1.06 electrons, and the two across it 1.02 each on average. These counts move charge from anions to cations, so they compare only between sites with like neighbours, and to about 0.03 electron. In our tests an imbalance of under 0.2 electron followed the gradient poorly. In a few test crystals an s electron was worth about +3.6 mm/s of shift, and a p electron −0.4."]}, "run_times": {"this_property": ["r²SCAN single point with electric field gradients (12 atoms, 1,296 k-points): 25 s on 16 vCPUs (AMD EPYC).", "r²SCAN single point with electric field gradients (12 atoms, 588 k-points): 41 s on 4 vCPUs (AMD EPYC).", "r²SCAN single point (12 atoms, 588 k-points): 42 s on 4 vCPUs (AMD EPYC).", "Together these used 12 vCPU-minutes."]}}